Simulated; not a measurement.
{"formula": "CoPd4Ag", "space_group": "P4/mmm", "property": "electric field gradients and quadrupole couplings", "method": {"name": "r²SCAN", "program": "our DFT code", "known_error": "In our tests on 74 crystals, none a known magnet or with a U, 83 quadrupole couplings lay typically 10% from the measured ones, but small ones can be far off, and in four salts with nearly degenerate d orbitals Fe's Mössbauer splittings were mostly 1.6 to 3 times too large."}, "notes": ["The gradients are for atoms at rest. Vzz is the tensor's principal value of largest size. A coupling is the size of eQVzz/h, for the isotope's tabulated quadrupole moment Q (Stone, IAEA, INDC(NDS)-0833, 2021). A site's number counts its element's sites in the structure's order.", "The gradients are those of the magnetic state, whose order, uneven filling of the orbitals or slight distortion can give a site a gradient or an asymmetry that the structure's symmetry forbids. Where it makes a site's atoms differ, the largest is given. An NQR line leaves out the hyperfine field of that order, which would split it.", "The remaining notes are on the crystal's structure and ground state.", "r²SCAN puts the magnetic metals Cr, Fe and Co too low in energy beside many of their compounds, so one that has been made can seem unstable, most of all where that element is among its competing phases.", "r²SCAN can give a metal moments that are too large, or that the real one lacks, and can choose the wrong order."], "caution": "Some of these results are doubtful; see the notes after them.", "values": {"sites": {"Co": {"Vzz_1e21_V_per_m2": -4.85, "asymmetry": 0.0, "Vzz_axis": "along c", "isotope": "59Co", "quadrupole_coupling_size_MHz": 49.3, "highest_NQR_line_MHz": 10.6}, "Pd1": {"Vzz_1e21_V_per_m2": -2.57, "asymmetry": 0.0, "isotope": "105Pd", "quadrupole_coupling_size_MHz": 41.0, "highest_NQR_line_MHz": 12.3}, "Pd2": {"Vzz_1e21_V_per_m2": 2.94, "asymmetry": 0.0, "isotope": "105Pd", "quadrupole_coupling_size_MHz": 46.9, "highest_NQR_line_MHz": 14.1}, "Ag": {"Vzz_1e21_V_per_m2": -1.45, "asymmetry": 0.0}}}, "structure": {"cell": {"a": 2.741, "c": 11.76}, "sites": [["Co", "1a", 0, 0, 0], ["Pd", "2g", 0, 0, 0.3221], ["Pd", "2h", 0.5, 0.5, 0.1495], ["Ag", "1d", 0.5, 0.5, 0.5]], "relaxed_in": "r²SCAN", "starting_structure": "a calculated one from the Alexandria database"}, "ground_state": {"method": "r²SCAN", "program": "our DFT code", "energy_above_hull_meV_per_atom": 13, "magnetic_order": "antiferromagnetic", "kind_of_order_is_decided_in_this_method": false}, "notes_on_the_results": {"notes": ["By Löwdin's projections, Co's d orbitals hold 7.55 electrons, and dxy + dx²−y² − (dxz + dyz)/2 − dz² is −0.14, with z along the axis of Vzz. These counts move charge from anions to cations, so they compare only between sites with like neighbours, and to about 0.03 electron. A positive imbalance makes Vzz more positive, but uneven p orbitals, which aren't counted, often outweigh it.", "The gradient at Pd1 and Pd2 is what is left of large parts that cancel. In our repeats of gradients over 0.3 × 10²¹ V/m² that passed our other checks, our DFT code's and VASP's sizes differed by over a quarter at 3 of 36 sites of Pd and 12 of 55 of Pt.", "At Pd1, Pd2 and Ag, a coarser mesh of k-points may change the gradient by up to a quarter, or by 0.04 × 10²¹ V/m² where it is small.", "The remaining notes are on the crystal's structure and ground state.", "The magnetic order is undecided, since the lowest states are too close to rank with confidence."]}, "run_times": {"this_property": ["Our DFT code, r²SCAN single point with electric field gradients, 2 runs (12 atoms, spin-polarised): 24 s (676 k-points) and 39 s (1,024 k-points) on 16 vCPUs (AMD EPYC).", "Our DFT code, r²SCAN single point (12 atoms, 648 k-points, spin-polarised): 42 s on 16 vCPUs (AMD EPYC).", "Together these used 28 vCPU-minutes."]}}